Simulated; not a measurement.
{"formula": "MgB2S4O16", "space_group": "C2/c", "property": "electric field gradients and quadrupole couplings", "method": {"name": "r²SCAN", "program": "dft", "known_error": "In our tests on 74 crystals, 83 quadrupole couplings of various elements lay typically 10% from the measured ones, and within 25% four times in five, though small ones can be far off."}, "notes": ["The gradients are for atoms at rest. Vzz is the tensor's principal value of largest size. A coupling is the size of eQVzz/h, for the isotope's tabulated quadrupole moment Q (Stone, IAEA, INDC(NDS)-0833, 2021). A site's number counts its element's sites in the structure's order.", "The remaining notes are on the crystal's structure and ground state.", "The gap in r²SCAN is typically 20 to 30% too narrow, by our tests."], "values": {"sites": {"Mg": {"Vzz_1e21_V_per_m2": -0.8, "asymmetry": 0.47, "isotope": "25Mg", "quadrupole_coupling_size_MHz": 3.84, "highest_NQR_line_MHz": 1.11}, "B": {"Vzz_1e21_V_per_m2": 0.37, "asymmetry": 0.45, "Vzz_axis": "at 85° to its shortest bond (to O)", "isotope": "11B", "quadrupole_coupling_size_MHz": 0.363, "highest_NQR_line_MHz": 0.187}, "S1": {"Vzz_1e21_V_per_m2": -6.53, "asymmetry": 0.58, "isotope": "33S", "quadrupole_coupling_size_MHz": 11.0, "highest_NQR_line_MHz": 5.79}, "S2": {"Vzz_1e21_V_per_m2": -4.88, "asymmetry": 0.69, "isotope": "33S", "quadrupole_coupling_size_MHz": 8.19, "highest_NQR_line_MHz": 4.41}, "O1": {"Vzz_1e21_V_per_m2": 11.9, "asymmetry": 0.2, "isotope": "17O", "quadrupole_coupling_size_MHz": 7.35, "highest_NQR_line_MHz": 2.19}, "O2": {"Vzz_1e21_V_per_m2": 13.6, "asymmetry": 0.06, "isotope": "17O", "quadrupole_coupling_size_MHz": 8.41, "highest_NQR_line_MHz": 2.52}, "O3": {"Vzz_1e21_V_per_m2": 13.4, "asymmetry": 0.04, "isotope": "17O", "quadrupole_coupling_size_MHz": 8.27, "highest_NQR_line_MHz": 2.48}, "O4": {"Vzz_1e21_V_per_m2": 13.5, "asymmetry": 0.09, "isotope": "17O", "quadrupole_coupling_size_MHz": 8.36, "highest_NQR_line_MHz": 2.5}, "O5": {"Vzz_1e21_V_per_m2": 16.6, "asymmetry": 0.42, "isotope": "17O", "quadrupole_coupling_size_MHz": 10.3, "highest_NQR_line_MHz": 2.99}, "O6": {"Vzz_1e21_V_per_m2": 16.2, "asymmetry": 0.33, "isotope": "17O", "quadrupole_coupling_size_MHz": 10.0, "highest_NQR_line_MHz": 2.95}, "O7": {"Vzz_1e21_V_per_m2": 16.5, "asymmetry": 0.33, "isotope": "17O", "quadrupole_coupling_size_MHz": 10.2, "highest_NQR_line_MHz": 3.0}, "O8": {"Vzz_1e21_V_per_m2": 16.3, "asymmetry": 0.47, "isotope": "17O", "quadrupole_coupling_size_MHz": 10.1, "highest_NQR_line_MHz": 2.91}}}, "structure": {"cell": {"a": 17.484, "b": 5.355, "c": 14.377, "beta": 126.06}, "sites": [["Mg", "4e", 0, 0.0916, 0.25], ["B", "8f", 0.2321, 0.2264, 0.1254], ["S", "8f", 0.1312, 0.0764, 0.6657], ["S", "8f", 0.1347, 0.4165, 0.906], ["O", "8f", 0.0778, 0.291, 0.6038], ["O", "8f", 0.0793, 0.3606, 0.3728], ["O", "8f", 0.0839, 0.1844, 0.8684], ["O", "8f", 0.0919, 0.0897, 0.2071], ["O", "8f", 0.1503, 0.0761, 0.0912], ["O", "8f", 0.1955, 0.4442, 0.8626], ["O", "8f", 0.2048, 0.4193, 0.0368], ["O", "8f", 0.2334, 0.1432, 0.7682]], "relaxed_in": "r²SCAN", "starting_structure": "a calculated one from the Open Quantum Materials Database"}, "ground_state": {"method": "r²SCAN", "program": "dft", "energy_above_hull_meV_per_atom": 0, "magnetic_order": "none"}, "notes_on_the_results": {"notes": ["By Löwdin's projections, B's p orbital along the axis of Vzz holds 0.55 electrons, and the two across it 0.57 each on average. These counts move charge from anions to cations, so they compare only between sites with like neighbours, and to about 0.03 electron. In our tests an imbalance of under 0.2 electron followed the gradient poorly."]}, "run_times": {"this_property": ["r²SCAN single point with electric field gradients (46 atoms, 108 k-points): 26 s on 16 vCPUs (AMD EPYC).", "r²SCAN single point (46 atoms, 108 k-points): 30 s on 16 vCPUs (AMD EPYC).", "Together these used 15 vCPU-minutes."]}}